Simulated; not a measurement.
{"formula": "CeH2Cl6", "space_group": "C2/c", "property": "refractive index and optical absorption", "method": {"name": "r²SCAN+rVV10 by independent particles, moved to HSE06's gap, without excitons, local fields, phonons or spin–orbit coupling", "program": "dft", "known_error": "In our tests on 54 crystals with direct gaps over 1.2 eV, it missed the refractive index measured below the gap by 3% on average, while Abbe numbers were about a quarter too high, and absorption near the edge was often only half the measured."}, "notes": ["The onsets share the error of HSE06's gap. In our three tests on gaps that end in an empty f level, HSE06 without spin–orbit coupling lay 0 to 1.1 eV above the measured optical gap.", "Coordinates of k are in the reciprocal axes of the conventional cell.", "The remaining notes are on the crystal's structure and ground state.", "The gap of a halide in r²SCAN+rVV10 is typically 25 to 35% too narrow, by our tests."], "caution": "Some of these results are doubtful; see the notes after them.", "values": {"refractive_index_at_long_wavelengths": 1.86, "electronic_permittivity": 3.47, "refractive_index_at_589_nm": 1.98, "refractive_index_at_589_nm_by_polarisation": {"at 48° from a": 1.89, "along b": 2.02, "at 38° from c": 2.05}, "birefringence_at_long_wavelengths": 0.12, "birefringence_at_589_nm": 0.163, "abbe_number": null, "onset_of_direct_absorption_at_1_per_μm_eV": 2.74, "onset_above_band_gap_eV": 0.04, "onset_of_direct_absorption_at_10_per_μm_eV": 2.94, "direct_absorption_at_589_nm_per_μm": 0, "efficiency_of_an_ideal_solar_cell_0.5_μm_thick_by_direct_absorption_percent": 8.0}, "structure": {"cell": {"a": 12.496, "b": 10.941, "c": 6.461, "beta": 99.42}, "sites": [["Ce", "4e", 0, 0.1249, 0.25], ["H", "8f", 0.1236, 0.4793, 0.4639], ["Cl", "8f", 0.1177, 0.0686, 0.6237], ["Cl", "8f", 0.1312, 0.263, 0.1112], ["Cl", "8f", 0.1273, 0.4049, 0.6204]], "relaxed_in": "r²SCAN+rVV10", "starting_structure": "a calculated one from the Alexandria database"}, "ground_state": {"method": "r²SCAN+rVV10", "program": "dft", "energy_above_hull_meV_per_atom": 48, "magnetic_order": "none"}, "notes_on_the_results": {"notes": ["Every transition is moved up by 1.18 eV, which makes the least direct gap 2.71 eV, as in HSE06. That is also its band gap, to within 0.02 eV.", "The transition across r²SCAN+rVV10's least direct gap, at the zone-boundary point k = (1, 0, 0), is forbidden or nearly so: its Kane energy 2|p|²/m is under 0.01 eV. No transition at that point up to 3.0 eV higher has a mean Kane energy of 1 eV.", "The polarisations' onsets lie close together: their spread, from where one reaches 1 per μm to where all do, is 0.04 eV.", "Up to 10 eV, the mean ε₂, smoothed by 0.1 eV, has 5 peaks, of which the lowest in energy and the most prominent are 2.8 at 3.3 eV, 1.3 at 5.6 eV, 2.4 at 7.4 eV and 3.5 at 9.7 eV.", "The mean index rises by 0.1647 from 656 to 486 nm, for an Abbe number of 6.0, which doesn't count, since the crystal absorbs at or near those wavelengths.", "Sunlight (AM1.5G) offers 4.0 mA/cm² above the band gap of 2.70 eV, of which a film 500 nm thick on a mirror, with no reflection at its front, absorbs 3.6. With only the radiative loss of a perfect absorber with that gap, a film's efficiency would be 8.0%.", "Local fields would lower the index and the absorption most for light polarised perpendicular to its chains. r²SCAN+rVV10 misplaces the f levels of Ce, so the transitions from or to them are unreliable.", "Spin–orbit coupling, which is left out, narrows the least direct gap by 0.12 eV, and may move the onsets by as much."]}, "run_times": {"this_property": ["HSE06 single point with band energies (18 atoms, 30 k-points, bands at 5 k-points): 3.6 min on 16 vCPUs (Intel Xeon).", "r²SCAN+rVV10 single point with independent-particle optics (18 atoms, 48 k-points, 12-point k-mesh for the optics, 160 bands, k·p interpolation between the k-points): 28 s on 16 vCPUs (Intel Xeon).", "r²SCAN+rVV10 single point with independent-particle optics (18 atoms, 48 k-points, 1 k-point for the optics, 55 empty bands): 18 s on 16 vCPUs (Intel Xeon).", "Together these used 71 vCPU-minutes."]}}